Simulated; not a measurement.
{"formula": "C12H20Cl2PdS2", "space_group": "P-1", "property": "spin–orbit splittings at the band edges", "method": {"name": "r²SCAN with spin–orbit coupling", "program": "dft", "known_error": "In our tests on 11 semiconductors with no atom heavier than tellurium, r²SCAN's split-off energies were typically 5% under the measured ones (in Carrier and Wei, arXiv:cond-mat/0403409), while its gaps are usually too narrow, and its spin splittings have had only one test against measurement (Sakano et al., arXiv:1205.3005)."}, "notes": ["The bands, and so the gap, were made self-consistent with spin–orbit coupling, with no atom moved.", "The crystal has an inversion, which with time reversal keeps every level twofold, so no band's spins are split.", "Coordinates of k are in the reciprocal axes of the conventional cell.", "The remaining notes are on the crystal's structure and ground state.", "In a crystal of molecules, the gap in r²SCAN+rVV10 was typically 35 to 45% narrower than by G₀W₀ in our tests."], "structure": {"cell": {"a": 6.088, "b": 6.653, "c": 17.728, "alpha": 83.38, "beta": 80.08, "gamma": 81.72}, "sites": [["Pd", "1a", 0, 0, 0], ["Pd", "1h", 0.5, 0.5, 0.5], ["C", "2i", 0.035, 0.7668, 0.4343], ["C", "2i", 0.0285, 0.7731, 0.8328], ["C", "2i", 0.0859, 0.5581, 0.806], ["C", "2i", 0.1016, 0.5961, 0.379], ["C", "2i", 0.1997, 0.0164, 0.3314], ["C", "2i", 0.2134, 0.9119, 0.4122], ["C", "2i", 0.2355, 0.8854, 0.8117], ["C", "2i", 0.2566, 0.4426, 0.8569], ["C", "2i", 0.2675, 0.8444, 0.2763], ["C", "2i", 0.2959, 0.5965, 0.9092], ["C", "2i", 0.3178, 0.6473, 0.3274], ["C", "2i", 0.4102, 0.7693, 0.8609], ["H", "2i", 0.028, 0.409, 0.6562], ["H", "2i", 0.0639, 0.5195, 0.1862], ["H", "2i", 0.0328, 0.7039, 0.4939], ["H", "2i", 0.0285, 0.0918, 0.3301], ["H", "2i", 0.1264, 0.1413, 0.1819], ["H", "2i", 0.1297, 0.1484, 0.5713], ["H", "2i", 0.1304, 0.4462, 0.4102], ["H", "2i", 0.1334, 0.8267, 0.2448], ["H", "2i", 0.1567, 0.5703, 0.7448], ["H", "2i", 0.189, 0.3115, 0.891], ["H", "2i", 0.1924, 0.0438, 0.8251], ["H", "2i", 0.2243, 1.0124, 0.4551], ["H", "2i", 0.2959, 0.8849, 0.7498], ["H", "2i", 0.3136, 0.1328, 0.3175], ["H", "2i", 0.3711, 0.5304, 0.9591], ["H", "2i", 0.4164, 0.5208, 0.2983], ["H", "2i", 0.4173, 0.387, 0.8236], ["H", "2i", 0.4132, 0.8756, 0.2336], ["H", "2i", 0.4606, 0.8698, 0.8976], ["H", "2i", 0.4382, 0.2976, 0.1749], ["S", "2i", 0.0046, 0.7144, 0.9379], ["S", "2i", 0.4769, 0.7367, 0.3943], ["Cl", "2i", 0.2651, 0.8265, 0.0716], ["Cl", "2i", 0.3818, 0.751, 0.5838]], "relaxed_in": "r²SCAN+rVV10", "starting_structure": "a measured one from the Crystallography Open Database"}, "values": {"r²SCAN_gap_without_the_coupling_eV": 2.15, "r²SCAN_gap_with_the_coupling_eV": 2.12, "valence_top_at": "zone-boundary point k = (0.5, 0.5, 0)", "conduction_bottom_at": "zone-boundary point k = (0, 0.5, 0)", "valence_spin_splitting_meV": 0, "valence_spin_splitting_coefficient_α_eV_Å": 0, "conduction_spin_splitting_meV": 0, "conduction_spin_splitting_coefficient_α_eV_Å": 0}, "ground_state": {"method": "r²SCAN+rVV10", "program": "dft", "energy_above_hull_meV_per_atom": 63, "magnetic_order": "none"}, "notes_on_the_results": {"notes": ["Without the coupling, neither edge is a threefold level that lies clear of the other bands, so no split-off energy is given.", "The remaining notes are on the crystal's structure and ground state.", "Its volume ends 6% smaller than in the measured structure from which it began. The calculation leaves out thermal and zero-point expansion."]}, "run_times": {"this_property": ["r²SCAN single point, 2 runs (74 atoms): 6 s (16 k-points) and 15 s (60 k-points) on 16 vCPUs (AMD EPYC).", "r²SCAN single point with band energies, 3 runs (74 atoms, 16 k-points): from 11 s (bands at 15 k-points) to 24 s (bands at 80 k-points) on 16 vCPUs (AMD EPYC), summing to 55 s.", "r²SCAN+SOC single point with band energies (74 atoms, 16 k-points, with a search for the band edges over many further k-points): 48 s on 16 vCPUs (Intel Xeon).", "Together these used 33 vCPU-minutes."]}}